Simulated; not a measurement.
{"formula": "Cd7ZnTe8", "space_group": "F-43m", "property": "thermal expansion", "method": {"name": "the quasi-harmonic approximation to first order (Grüneisen's relation), by finite displacements in r²SCAN+rVV10", "program": "The DFT code for the forces and stresses, with our own scripts for the phonons and their sums", "known_error": "In our test of r²SCAN on 31 insulators without moments, mostly simple and all bonded in three dimensions, the mean coefficient near 300 K was typically 9% from the measured one, and nine in ten were within 20%."}, "notes": ["The phonons are frozen waves at 3 special wavevectors, in supercells of up to 64 atoms, with the crystal pulled and pushed by up to 0.8%.", "The modes and the stiffness are kept as at 0 K, so above 300 K a real crystal's coefficient usually rises further than these do.", "The full quasi-harmonic approximation, which lets the crystal soften as it swells and here, as a simplification, takes each frequency as a straight line in the strain, tends to overshoot in insulators.", "The listed modes are at the volume of 0 K, and their Grüneisen parameters are for pressure from all sides. A single mode's is less sure than a group's, above all at a low frequency.", "Left out are defects, melting and other changes of phase, and any anharmonicity beyond the modes' shift with strain.", "A mean coefficient is over the directions, and at one temperature unless a range is named. The bulk moduli are Reuss's bound. Those at 0 and 300 K are the static lattice's at those temperatures' volumes, so they have only the softening that comes from swelling. The modes are grouped by frequency, and their Grüneisen parameters are weighted by heat capacity. Those, the thermal pressures and any compliances are at the volume of 0 K with zero-point motion, and the mean coefficient is the thermal pressure over three times the modulus there.", "Wavevectors q are in the reciprocal axes of the conventional cell.", "The values leave out spin–orbit coupling.", "The remaining notes are on the crystal's structure and ground state.", "Without spin–orbit coupling, a narrow gap in r²SCAN+rVV10 of a compound of Sb, Te, Hg or Tl can be too wide as well as too narrow.", "With spin–orbit coupling a gap in r²SCAN+rVV10 is usually too narrow, so it needn't be nearer the real one than the gap without."], "caution": "The crystal's structure or ground state is in some doubt; see the notes after the results.", "structure": {"cell": {"a": 12.924}, "sites": [["Cd", "4a", 0, 0, 0], ["Cd", "24g", 0.0015, 0.25, 0.25], ["Zn", "4b", 0.5, 0.5, 0.5], ["Te", "16e", 0.3804, 0.3804, 0.3804], ["Te", "16e", 0.8749, 0.8749, 0.8749]], "relaxed_in": "r²SCAN+rVV10", "starting_structure": "an ordered model of a disordered alloy, made by putting other elements into a structure from the Materials Project or the Crystallography Open Database and relaxing it with the learned potential PET-OMat"}, "values": {"mean_linear_expansion_at_300_K_1e-6_per_K": 5.3, "mean_linear_expansion_by_temperature_1e-6_per_K": {"100 K": 2.9, "200 K": 4.9, "300 K": 5.3, "400 K": 5.5, "500 K": 5.6, "700 K": 5.6, "1000 K": 5.7, "1300 K": 5.7}, "mean_linear_expansion_from_300_to_1000_K_1e-6_per_K": 5.6, "fully_quasi_harmonic_expansion_at_300_K_1e-6_per_K": 5.6, "mean_gruneisen_parameter_at_300_K": 0.58, "mean_frequency_by_third_of_the_modes_cm-1": {"lowest": 38, "middle": 119, "highest": 154}, "gruneisen_parameter_by_third_of_the_modes": {"lowest": -1.4, "middle": 1.4, "highest": 1.8}, "part_of_mean_expansion_by_third_of_the_modes_1e-6_per_K": {"lowest": -4.4, "middle": 4.3, "highest": 5.5}, "thermal_pressure_at_300_K_MPa_per_K": 0.69, "zero_point_swelling_percent_of_volume": 0.27, "volume_at_300_K_Å3_per_atom": 33.91, "density_at_300_K_g_per_cm3": 5.73, "static_bulk_modulus_GPa": 44, "bulk_modulus_at_0_K_GPa": 43, "bulk_modulus_at_300_K_GPa": 43, "heat_capacity_at_constant_pressure_at_300_K_J_per_K_mol_atoms": 24.4, "specific_heat_at_300_K_J_per_g_K": 0.208, "calculated_wavevectors": [{"at": "q = (1/2, 0, 0)", "percent_of_zone": 25.0, "modes_as_cm-1_and_gruneisen_parameter": [[22, -0.8], [22, -0.8], [30, -2.9], [30, -2.9], [30, -2.4], [31, -2.3], [36, -2.4], [36, -2.4], [37, -1.9], [39, -2.0], [39, 1.2], [39, -1.0], [39, -1.5], [39, -1.5], [46, -1.1], [46, -1.4], [46, -1.4], [99, 0.8], [103, 0.9], [103, 0.9], [104, 0.9], [109, 1.3], [126, 1.5], [127, 1.5], [128, 1.3], [128, 1.3], [141, 1.7], [142, 1.9], [142, 1.9], [143, 1.9], [145, 1.9], [145, 1.9], [146, 2.0], [146, 1.7], [149, 1.5], [150, 1.9], [150, 1.9], [151, 1.8], [151, 1.9], [151, 1.9], [154, 1.9], [154, 1.9], [155, 1.9], [155, 1.8], [156, 2.0], [156, 2.0], [159, 1.6], [172, 1.46]]}, {"at": "q = (1/2, 1/2, 0)", "percent_of_zone": 50.0, "modes_as_cm-1_and_gruneisen_parameter": [[21, -1.3], [30, -2.6], [31, -2.3], [31, -0.5], [36, -2.1], [36, -1.8], [36, -1.4], [37, -2.3], [37, -1.0], [40, -1.7], [41, -1.3], [43, -1.3], [47, -1.1], [47, -1.1], [48, -0.7], [53, -0.3], [58, 0.8], [89, 1.0], [92, 1.0], [106, 1.2], [106, 1.2], [106, 1.2], [109, 1.1], [120, 1.3], [130, 1.5], [137, 1.6], [138, 1.6], [141, 1.8], [142, 1.6], [144, 1.9], [144, 1.9], [145, 1.8], [146, 1.8], [146, 1.8], [147, 1.9], [149, 1.9], [150, 1.9], [151, 1.9], [153, 1.9], [154, 2.1], [154, 1.8], [155, 1.9], [156, 1.9], [156, 1.6], [157, 1.9], [158, 1.8], [160, 1.6], [170, 1.57]]}, {"at": "W", "percent_of_zone": 25.0, "modes_as_cm-1_and_gruneisen_parameter": [[32, -1.6], [33, -1.4], [34, -1.2], [34, -1.4], [38, -1.5], [38, -1.5], [39, -1.0], [40, -1.4], [40, -1.3], [40, -1.2], [43, -0.7], [47, -0.7], [50, -0.9], [50, -1.0], [55, -0.6], [55, -0.5], [78, 1.2], [82, 1.2], [83, 1.2], [85, 1.2], [108, 1.2], [109, 1.2], [110, 1.3], [111, 1.2], [132, 1.5], [133, 1.6], [134, 1.6], [138, 1.6], [143, 1.9], [145, 1.9], [145, 1.8], [145, 1.9], [145, 1.9], [147, 1.9], [148, 1.8], [149, 1.9], [150, 1.9], [151, 1.9], [153, 2.3], [154, 2.4], [156, 1.5], [156, 1.9], [158, 1.6], [158, 1.8], [159, 1.6], [159, 1.4], [161, 1.6], [170, 1.67]]}]}, "ground_state": {"method": "r²SCAN+rVV10", "program": "dft", "energy_above_hull_meV_per_atom": 7, "magnetic_order": "none"}, "notes_on_the_results": {"notes": ["As a check, a set that samples the zone more coarsely (2 special wavevectors, in supercells of up to 32 atoms) gives a mean coefficient of 5.2 × 10⁻⁶/K and a mean Grüneisen parameter of 0.57. Both sets were chosen by the learned potentials PET-OMAD and PET-MAD, which give 5.8 and 9.3 × 10⁻⁶/K for the mean coefficient, on structures that the potentials relaxed and DFT didn't.", "In the coarser set of wavevectors, the Grüneisen parameters of the groups of modes differ by up to 0.08, and their mean frequencies by up to 3%.", "Modes with a negative Grüneisen parameter, which stiffen as the crystal swells, take 4.5 × 10⁻⁶/K from the mean coefficient, which is 46% of what the rest adds. In the coarser set that share is 47%. They lie at 37 cm⁻¹ on average, with 53% of their kinetic energy on Cd.", "In DFT the crystal has no imaginary mode at the wavevectors that were calculated for these numbers, near the volume that zero-point motion gives it. It is stable throughout the zone in the learned potentials PET-OMAD, PET-MAD and PET-OMat, on structures that the potentials relaxed and DFT didn't.", "A separate calculation of its harmonic spectrum, by frozen waves, found no imaginary mode at its own wavevectors.", "The remaining notes are on the crystal's structure and ground state.", "The ground state's band edges weren't searched for again with spin–orbit coupling, so its gap with that may be too wide."]}, "run_times": {"this_property": ["The learned potential PET-OMAD, relaxation, and quasi-harmonic phonons in supercells (16-atom unit cell): 79 s on 4 vCPUs (AMD EPYC).", "The learned potential PET-MAD, relaxation, and quasi-harmonic phonons in supercells (16-atom unit cell): 1.8 min on 4 vCPUs (AMD EPYC).", "The learned potential PET-OMat, relaxation, and quasi-harmonic phonons in supercells (16-atom unit cell): 68 s on 4 vCPUs (AMD EPYC).", "r²SCAN+rVV10 single point, 12 runs (16 atoms, 4×4×4 k-mesh): 25 to 39 s each on 4 vCPUs (AMD EPYC), summing to 6.5 min.", "r²SCAN+rVV10 single point, 96 runs: from 52 s (32 atoms, 24 k-points) to 4.0 min (64 atoms, 12 k-points) on 16 vCPUs (AMD EPYC), summing to 3.2 h.", "Together these used 51 vCPU-hours."]}}